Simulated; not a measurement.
{"formula": "Sc8CoAl3", "space_group": "P6_3mc", "property": "magnetic moments under pressure", "method": {"name": "r²SCAN, from cells of slightly less and more volume with the shape and atoms relaxed, at 0 K", "program": "dft", "known_error": "In our tests of r²SCAN on three strongly magnetic metals, the net moment's fall with pressure was within 12% of the measured one in two of them, but three times too small in YFe₂, and in 29 crystals whose d ln m/d ln V was 1 or more, another meta-GGA found no magnetic order in half, and typically differed by a factor of two in the rest."}, "caution": "The crystal's structure or ground state is in some doubt; see the notes after the results.", "values": {"log_moment_slope_with_log_volume": 6.26, "hydrostatic_bulk_modulus_GPa": 71.1}, "structure": {"cell": {"a": 9.549, "c": 6.285}, "sites": [["Sc", "2a", 0, 0, 0], ["Sc", "2b", "1/3", "2/3", 0.1101], ["Sc", "6c", 0.1765, 0.8235, 0.7724], ["Sc", "6c", 0.4717, 0.5283, 0.4894], ["Co", "2b", "1/3", "2/3", 0.7072], ["Al", "6c", 0.1631, 0.8369, 0.2493]], "relaxed_in": "r²SCAN", "starting_structure": "a guess, made by putting other elements into another crystal's structure, and relaxing or resizing it with learned potentials"}, "ground_state": {"method": "r²SCAN", "program": "dft", "energy_above_hull_meV_per_atom": 0, "magnetic_order": "antiferromagnetic", "kind_of_order_is_decided_in_this_method": false}, "notes_on_the_results": {"notes": ["With 2% less and more volume (steps of 0.02 in ln V), and the shape and atoms relaxed, in the same magnetic order, the pressure changes by +1.47 and −1.37 GPa, which is a bulk modulus of 71.1 GPa. Each 1% of volume changes a by 0.29% and c by 0.42%.", "The integral of the spin density's size, which is 0.14 μB per atom, changes by −13.46% when squeezed and by +11.57% when stretched, so d ln m/d ln V is 6.26.", "The remaining notes are on the crystal's structure and ground state.", "The magnetic order is undecided, since the lowest states are too close to rank with confidence. DFT often gives a metal weak moments that the real one lacks, so this one's may not be real."]}, "run_times": {"this_property": ["r²SCAN relaxation in a fixed cell, 5 runs (48 atoms, 108 k-points, spin-polarised): from 8.1 min (2 steps) to 15 min (4 steps) on 16 vCPUs (Intel Xeon), summing to 58 min."]}}